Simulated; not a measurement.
{"formula": "Sr3Al3TaSi2O14", "space_group": "P321", "property": "Seebeck coefficient against doping and temperature", "of": {"carriers": "electrons"}, "method": {"name": "Boltzmann equation at a constant relaxation time, on r²SCAN's bands with spin–orbit coupling", "program": "The DFT code and BoltzTraP2 26.3.1"}, "notes": ["BoltzTraP2 interpolated the bands from 45 k-points that symmetry leaves distinct, and misses further points near the edges by about 2 meV.", "Each mass is that of one parabolic band with as many electrons and the same conductivity or Seebeck coefficient.", "While one sign of carrier conducts, the coefficient depends on how the relaxation time changes with energy, and not on its length. The second set of values has scattering in proportion to the density of states, which in doped crystals missed measurements by more, nearly always falling short, and sometimes had the wrong sign.", "The highest power factor is sought among the dopings of 10¹⁷ to 10²¹ per cm³ that give the coefficient the carriers' own sign, and leave the Fermi level within 0.5 eV of the gap.", "Doping only moves the Fermi level in the static crystal's bands, which is crude at 10²¹ per cm³. Phonon drag and polarons are left out, and whether the crystal can be so doped or so heated isn't calculated.", "The remaining notes are on the crystal's structure and ground state.", "In a wide-gap oxide of Ti, V, Nb, Ta, Mo or W, the gap in r²SCAN is typically 0 to 15% below the measured edge of absorption, by our tests."], "caution": "Some of these results are doubtful; see the notes after them.", "structure": {"cell": {"a": 8.234, "c": 5.006}, "sites": [["Sr", "3e", 0.4263, 0, 0], ["Al", "3f", 0.742, 0, 0.5], ["Ta", "1a", 0, 0, 0], ["Si", "2d", "1/3", "2/3", 0.4711], ["O", "2d", "1/3", "2/3", 0.79], ["O", "6g", 0.1032, 0.2231, 0.7638], ["O", "6g", 0.1651, 0.694, 0.3415]], "relaxed_in": "r²SCAN", "starting_structure": "a calculated one from the Materials Cloud three-dimensional crystals database, as copied in the data set Massive Atomic Diversity"}, "values": {"net_doping_per_cm3": [1e+18, 1e+19, 1e+20, 1e+21], "seebeck_coefficient_microvolt_per_K": {"300 K": [-786, -587, -388, -177], "600 K": [-790, -592, -392, -185], "900 K": [-795, -597, -398, -192]}, "seebeck_coefficient_with_scattering_by_density_of_states_microvolt_per_K": {"300 K": [-794, -595, -396, -187], "600 K": [-798, -599, -400, -192], "900 K": [-804, -606, -408, -202]}, "seebeck_coefficient_by_axis_microvolt_per_K": {"a": {"300 K": [-739, -540, -340, -128], "600 K": [-764, -566, -367, -163], "900 K": [-794, -597, -399, -200]}, "c": {"300 K": [-787, -588, -389, -178], "600 K": [-791, -592, -393, -185], "900 K": [-795, -597, -398, -192]}}, "conductivity_over_relaxation_time_1e18_per_ohm_m_s": {"300 K": [0.0035, 0.035, 0.36, 3.7], "600 K": [0.003, 0.03, 0.3, 2.9], "900 K": [0.0023, 0.023, 0.23, 2.1]}, "conductivity_over_relaxation_time_by_axis_1e18_per_ohm_m_s": {"a": {"300 K": [0.00015, 0.0015, 0.015, 0.13], "600 K": [9.4e-05, 0.00094, 0.0093, 0.082], "900 K": [6.7e-05, 0.00068, 0.0067, 0.06]}, "c": {"300 K": [0.01, 0.1, 1.0, 11], "600 K": [0.0089, 0.089, 0.89, 8.5], "900 K": [0.0068, 0.068, 0.68, 6.3]}}, "fermi_level_above_the_conduction_band_bottom_eV": {"300 K": [-0.19, -0.13, -0.07, 0.0], "600 K": [-0.4, -0.28, -0.16, -0.03], "900 K": [-0.63, -0.45, -0.27, -0.08]}, "conductivity_mass_in_electron_masses": {"300 K": [8.0, 8.0, 7.9, 7.6], "600 K": [9.3, 9.3, 9.3, 9.8], "900 K": [12, 12, 12, 13]}, "seebeck_mass_in_electron_masses": {"300 K": [9.6, 9.6, 9.4, 7.9], "600 K": [5.0, 5.0, 4.9, 4.2], "900 K": [3.5, 3.5, 3.4, 3.0]}, "highest_power_factor_over_relaxation_time_1e10_W_per_m_K2_s": {"300 K": 12, "600 K": 9.9, "900 K": 7.9}, "doping_at_that_power_factor_per_cm3": {"300 K": 9e+20, "600 K": 9e+20, "900 K": 9e+20}, "seebeck_coefficient_at_that_power_factor_microvolt_per_K": {"300 K": -189, "600 K": -199, "900 K": -203}, "gap_of_these_bands_eV": 5.23}, "ground_state": {"method": "r²SCAN", "program": "dft", "energy_above_hull_meV_per_atom": 0, "magnetic_order": "none"}, "notes_on_the_results": {"notes": ["The electrons are so heavy that they may hop rather than move in bands, which the calculation assumes.", "The bands have a gap of 5.23 eV, against a gap of 5.29 eV without spin–orbit coupling.", "Within 0.3 eV of their bottom, the conduction bands have minima at H (one valley), at Γ (one valley, 0.01 eV higher), at a point near k = (0.18, 0.33, 0.14) (2 valleys, with one spin, 0.16 eV higher) and at A (one valley, with one spin, 0.25 eV higher). Here k is in the reciprocal axes of the conventional cell. Valleys with a barrier of under 15 meV between them count as one. Where the coupling parts the spins, a valley that is named for a point may lie beside it.", "The values without an axis are for grains of all orientations side by side. It can conduct under 5% as well in the plane of a and b as it does at best, so the coefficient there is of little use."], "on_the_method": {"known_error": "In our only tests with gaps over 1 eV in r²SCAN, on three oxides and TiCoSb, whose gaps reach 2.2 eV, it fell short of all 14 measured coefficients, typically by a third."}}, "run_times": {"this_property": ["r²SCAN+SOC single point with band energies, 2 runs (23 atoms, 36 k-points): 42 s (bands at 27 k-points) and 68 s (bands at 58 k-points) on 16 vCPUs (AMD EPYC).", "BoltzTraP2, band interpolation and Boltzmann transport (23 atoms, 34 bands, 45 irreducible k-points): 10 s on 4 vCPUs (AMD EPYC).", "BoltzTraP2, band interpolation and search for valleys (23 atoms, 34 bands, 45 irreducible k-points): 3 s on 4 vCPUs (AMD EPYC).", "Together these used 30 vCPU-minutes."]}}